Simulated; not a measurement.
{"formula": "GdScO2", "space_group": "R-3m", "property": "a calculation that gave no result", "of": {"calculation": "the spins' linear response", "settings": {"transition": "Néel", "functional": "r2SCAN"}}, "method": {"name": "the spins' linear response, for the crystal as relaxed in r²SCAN", "program": "dft"}, "notes": ["The remaining notes are on the crystal's structure and ground state.", "r²SCAN can choose the wrong magnetic order, or give one to a crystal that really has none."], "caution": "The crystal's structure or ground state is in some doubt; see the notes after the results.", "structure": {"cell": {"a": 3.629, "c": 18.304}, "sites": [["Gd", "3a", 0, 0, 0], ["Sc", "3b", 0, 0, 0.5], ["O", "6c", 0, 0, 0.3902]], "relaxed_in": "r²SCAN", "starting_structure": "a calculated one from the Alexandria database"}, "ground_state": {"method": "r²SCAN", "program": "dft", "energy_above_hull_meV_per_atom": 101, "magnetic_order": "antiferromagnetic"}, "notes_on_the_results": {"notes": ["The calculation in r²SCAN gave no ordering temperature. The response couldn't be completed, as happens where a moment dies on the finer mesh or the state is unstable, so there are no values.", "The remaining notes are on the crystal's structure and ground state.", "In r²SCAN, a gap as narrow as this crystal's is often half the real one, or less."]}, "run_times": {"this_calculation": ["r²SCAN single point (8 atoms, 121 k-points, spin-polarised, light settings): 12 s on 4 vCPUs (AMD EPYC).", "r²SCAN single point with exchange couplings, stopped by an error (8 atoms, 200 k-points, spin-polarised): 4.0 min on 16 vCPUs (AMD EPYC).", "Together these used 64 vCPU-minutes."]}}